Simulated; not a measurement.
{"formula": "MgHfIr4Zn2", "space_group": "P4/mmm", "property": "Bader charges", "method": {"name": "r²SCAN, with Bader's analysis of the density", "program": "our DFT code", "known_error": "In our tests on over 100 crystals, our DFT code's and VASP's mean charges of an element differed by 0.01 e in the median, and by about 0.3 e at most, in perchlorates, where our DFT code's match a calculation with all the electrons."}, "notes": ["A Bader charge is not an oxidation state: in a salt it's usually smaller, and in an alloy it also counts how the atoms share the space.", "Our own script averages the atoms' charges, and gives any maximum of the density on a bond between two like atoms of a non-metal or metalloid to those atoms.", "Electrons between the atoms, as in an electride, count as an atom's unless the density has a maximum there.", "The values leave out spin–orbit coupling."], "structure": {"cell": {"a": 4.368, "c": 6.175}, "sites": [["Mg", "1a", 0, 0, 0], ["Hf", "1d", 0.5, 0.5, 0.5], ["Ir", "4i", 0, 0.5, 0.2429], ["Zn", "1b", 0, 0, 0.5], ["Zn", "1c", 0.5, 0.5, 0]], "relaxed_in": "r²SCAN", "starting_structure": "a calculated one from the Open Quantum Materials Database"}, "values": {"mean_charges_e": {"Mg": 1.62, "Hf": 1.84, "Ir": -1.13, "Zn": 0.54}, "mean_basin_volumes_Å3": {"Mg": 4.7, "Hf": 11.1, "Ir": 20.3, "Zn": 10.4}}, "ground_state": {"method": "r²SCAN", "program": "our DFT code", "energy_above_hull_meV_per_atom": 54, "magnetic_order": "none"}, "run_times": {"this_property": ["Our DFT code, r²SCAN single point with Bader charges (8 atoms, 720 k-points): 12 s on 4 vCPUs (AMD EPYC)."]}}